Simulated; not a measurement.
{"formula": "CsBiVI6", "space_group": "P312", "property": "band gap", "method": {"name": "HSE06, without phonons or spin–orbit coupling, but for the values that name the coupling", "program": "dft", "known_error": "In our tests on 44 magnetic insulators of 3d metals, HSE06 missed the measured gap, mostly an edge of absorption, by 0.7 eV on average, and was usually too wide."}, "notes": ["The least direct gap is taken within one spin.", "HSE06's band edges were sought on its k-mesh, at points where the ground state's bands lie at or near their edges, and where its own levels pointed to a narrower gap. So a place that symmetry doesn't fix is usually taken from those bands, and is only rough.", "Excitations within a partly filled d shell can absorb light far below this gap.", "That is with the moments along c, and is only an estimate, since a magnet's band edges may be other states in the two methods.", "Coordinates of k are in the reciprocal axes of the conventional cell.", "The remaining notes are on the crystal's structure and ground state.", "r²SCAN+U+rVV10 can choose the wrong magnetic order, or give one to a crystal that really has none."], "caution": "The crystal's structure or ground state is in some doubt; see the notes after the results.", "values": {"band_gap_eV": 3.03, "gap_type": "between opposite spins", "valence_top_at": "A", "conduction_bottom_at": "near k = (0.67, −0.33, 0.21)", "least_direct_gap_eV": 3.07, "least_direct_gap_at": "near k = (0.67, −0.33, 0.17)", "band_gap_with_spin_orbit_eV": 2.04, "sizes_of_the_largest_moments_within_atomic_spheres_μB": {"V": 2.7}}, "structure": {"cell": {"a": 7.611, "c": 8.563}, "sites": [["Cs", "1a", 0, 0, 0], ["Bi", "1d", "1/3", "2/3", 0.5], ["V", "1f", "2/3", "1/3", 0.5], ["I", "6l", 0.3722, 0.021, 0.3007]], "relaxed_in": "r²SCAN+U+rVV10 (U = 1 eV on V)", "starting_structure": "a calculated one from the Alexandria database"}, "ground_state": {"method": "r²SCAN+U+rVV10", "program": "dft", "energy_above_hull_meV_per_atom": 65, "band_gap_eV": 2.44, "band_gap_with_spin_orbit_eV": 1.45, "magnetic_order": "ferromagnetic", "kind_of_order_is_decided_in_this_method": false}, "notes_on_the_results": {"notes": ["The valence top is in the majority spin, and the conduction bottom in the other.", "The gap with spin–orbit coupling is HSE06's, less the 0.99 eV that the coupling takes from the gap in r²SCAN+U+rVV10 on this structure.", "The remaining notes are on the crystal's structure and ground state.", "The magnetic order is undecided, since the lowest states are too close to rank with confidence. The spins lie 7.6 Å or more apart and hardly couple, so they would be paramagnetic at all but the lowest temperatures.", "The gap depends on the order: in r²SCAN+U+rVV10 and on the same k-points, another state, with opposed spins and no net moment, has a gap that is 0.09 eV wider."]}, "run_times": {"this_property": ["HSE06 single point with band energies (9 atoms, 3×3×3 k-mesh, bands at 6 k-points, spin-polarised): 3.4 min on 16 vCPUs (Intel Xeon)."]}}